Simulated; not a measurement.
{"material": "amorphous SiO₂/largely crystalline HfO₂ with an oxide layer of 50% Dy and 50% Gd, at 3.6×10¹⁴ cations/cm²", "family": "thinner and thicker dipole layers between amorphous silica and largely crystalline hafnia", "design": {"dopant": "Dy", "codopant": "Gd", "share": 50, "cations": 4}, "added_cations_1e14_per_cm2": {"Dy": 1.81, "Gd": 1.81}, "method": "Learned potentials made this structure. NEP89 quenched the two films, and PET-MAD relaxed them, and then, with every mass set to 25 u, melted the middle of the stack at 5000 K, held it at 3200 K for 4.5 ps, cooled it to 1400 K in 9 ps and then to 100 K, and relaxed it. r²SCAN in VASP at 420 eV (PAW, Γ point, dipole correction) then relaxed it for up to 12 steps, towards 0.12 eV/Å. Atoms tagged 0 stayed where the potentials put them, and those tagged 2 moved as one body. A threshold shift is the vacuum step of a blank, which is the same stack with a layer of HfO₂, less this stack's. The learned potential is poor for open 4f shells, so it melted Y in place of Dy, and only the DFT relaxation tells the two apart. There Dy is trivalent, with its 4f electrons held in the core, so their levels are left out of the gap. The learned potential is poor for open 4f shells, so it melted Y in place of Gd, and only the DFT relaxation tells the two apart. There Gd is trivalent, with its 4f electrons held in the core, so their levels are left out of the gap. Our DFT code has no PAW file of Eu, Gd or Yb with 4f in the core, so VASP calculated these cells. The undoped ones are our DFT code's. The blank's layer has as many cations as this one. What HSE06 adds to the blank is taken from a blank with eight. No cell was tested for whether bonds still join the silica to the hafnia.", "check_against_measurements": "At this dose the method failed its check. With La, Al and Y, mean shifts from the blank were 0.165 V off, where predicting no shift gives 0.166, though the three came out in the measured order. From the stack with no layer, which wasn't the check's zero, they were 0.05 V off. The measured values were interpolated or scaled from other doses, and the other elements and quantities are unchecked at this one. Measured with Dy alone, in other stacks: about −0.25 V from a 1 nm cap, of which an unknown share reached the interface (Van Elshocht et al., Journal of Vacuum Science and Technology B 27, 209, 2009). Measured with Gd alone, in other stacks: about −0.35 V from a cap of unknown dose, though +0.11 V without the gate's silicon overlayer (Caraveo-Frescas et al., Applied Physics Letters, 2012).", "limits": "There is no silicon channel, gate metal or fixed charge, and the layer was put at the interface by hand. The potentials have no explicit long-range electrostatics. PET-MAD's energies favour large dipoles more than r²SCAN's do, so it probably exaggerates differences between layers. The slab's free faces can set its gap. The melt's height is fixed by an assumed volume for each oxide, which the added thickness mostly repeats.", "note": "This is one small glass. Its step scatters from glass to glass by 0.6 to 1.2 V, depending on the layer, so only the mean of many is a prediction. A state's shares are of its weight inside VASP's PAW spheres, and another division would give other shares.", "caution": "Some of these results are doubtful; see the notes after them.", "zero_of_the_shifts": "The blank only adds HfO₂ to HfO₂, which should shift nothing, yet its vacuum step lies 0.21 ± 0.05 V from that of the stack with no layer, for an unknown cause. So the zero of these shifts is unsure by about that much, and those from the blank were mostly more negative than the measured ones.", "threshold_shift_of_all_cells_V": {"mean": -0.305, "standard_error": 0.072, "cells": 127, "mean_from_the_stack_with_no_layer": -0.09}, "r2SCAN": {"vacuum_step_hafnia_less_silica_eV": -1.863, "slab_gap_eV": 3.831, "highest_filled_state_shares": {"O": 0.96, "Si": 0.01, "Hf": 0.01, "Dy": 0.02, "Gd": 0.0}, "lowest_empty_state_shares": {"O": 0.14, "Si": 0.0, "Hf": 0.85, "Dy": 0.0, "Gd": 0.01}, "threshold_shift_V": 0.492, "largest_force_left_eV_per_angstrom": 0.365, "dopants": {"Dy": {"effective_coordination_number": 6.25, "oxygen_bond_angstrom": 2.313, "share_of_its_oxygens_on_Si": 0.58, "share_of_its_oxygens_on_Hf": 0.75}, "Gd": {"effective_coordination_number": 6.56, "oxygen_bond_angstrom": 2.308, "share_of_its_oxygens_on_Si": 0.29, "share_of_its_oxygens_on_Hf": 0.93}}, "Si_O_Si_bridges": 43, "oxygens_on_one_Si": 11, "O_O_bonds": 0}, "structure_from_the_learned_potentials": {"cell_angstrom": [10.5, 10.5, 28.0], "elements": "O O O O O O O O O Si O O Si Si O Si Si Si O O O O O O O Si O O O O O Si O O O O O O O O O O Si Si Si O Si O O O Si O O O Si Si O O Si Si Si O Si O Si Si O O Si O Si Si O Hf O O O O O O O Hf Hf O O O Hf Hf O Hf O O O Hf Hf O Hf O O O Hf O O O O O O Hf O O O O Hf O O Hf O Hf Hf O O O O Hf O Hf O O O O O Hf O Hf Hf O Hf Hf O Hf O Hf O O O O O O O Dy O Gd Dy Gd", "tags": "1001000100101011101011011101100011011110001100100000001011101111101100002221211212211121211222111111121212112122211111221221121112222212212221221111111111", "positions_angstrom": [[4.421, 3.031, 8.646], [7.977, 2.748, 7.077], [0.426, 9.484, 7.659], [2.408, 0.252, 11.823], [2.584, 2.646, 5.949], [4.185, 0.449, 6.411], [9.515, 9.741, 5.473], [1.832, 5.915, 10.212], [2.039, 4.202, 7.976], [7.746, 1.691, 8.272], [0.417, 1.382, 11.024], [6.371, 1.012, 7.816], [3.287, 1.947, 9.168], [0.568, 9.525, 6.033], [1.771, 7.418, 16.852], [5.086, 4.35, 9.381], [1.547, 6.504, 11.733], [9.56, 9.828, 8.447], [6.534, 10.235, 10.374], [1.297, 8.131, 5.536], [8.377, 6.05, 10.424], [4.211, 0.768, 9.756], [8.597, 4.931, 5.836], [10.393, 9.954, 12.758], [7.494, 2.166, 9.79], [5.086, 2.997, 12.199], [0.085, 3.268, 6.448], [9.018, 4.669, 12.71], [1.809, 5.411, 12.93], [8.351, 9.051, 7.692], [9.152, 0.88, 8.277], [5.559, 10.349, 7.069], [5.501, 3.693, 13.616], [9.433, 8.811, 15.339], [2.138, 6.81, 7.711], [2.442, 2.612, 10.351], [9.796, 9.598, 10.048], [6.649, 8.951, 14.841], [10.442, 6.758, 11.807], [9.245, 4.48, 8.419], [2.243, 1.184, 8.102], [7.773, 6.522, 7.787], [8.955, 6.153, 11.932], [3.097, 9.35, 12.192], [9.147, 3.828, 6.911], [1.614, 5.299, 5.653], [6.663, 0.057, 15.069], [8.038, 7.598, 5.45], [1.598, 0.23, 5.7], [6.657, 4.666, 9.046], [1.607, 3.85, 6.457], [4.051, 5.562, 8.969], [10.165, 6.702, 6.816], [6.602, 9.758, 5.929], [7.164, 1.1, 10.97], [1.216, 6.734, 6.376], [3.623, 2.412, 12.532], [3.44, 9.616, 13.804], [5.028, 9.895, 9.857], [2.69, 1.112, 6.532], [3.683, 0.292, 14.943], [2.261, 7.95, 12.048], [9.981, 0.132, 11.32], [4.31, 9.086, 11.084], [1.916, 1.839, 11.712], [8.066, 5.465, 8.967], [5.081, 4.07, 10.989], [8.507, 0.707, 11.729], [8.619, 6.443, 6.414], [5.19, 9.317, 8.3], [2.451, 5.576, 8.724], [8.099, 9.102, 6.08], [5.551, 3.816, 20.733], [4.081, 7.316, 22.12], [2.785, 2.069, 22.495], [4.25, 4.067, 16.577], [5.228, 9.066, 22.546], [9.898, 7.072, 17.668], [1.266, 2.75, 12.947], [8.08, 3.818, 20.543], [8.095, 7.118, 12.894], [6.667, 5.566, 21.024], [1.416, 2.069, 21.02], [4.518, 5.403, 18.769], [6.796, 0.193, 16.715], [9.77, 5.85, 15.123], [1.418, 9.068, 21.018], [0.233, 4.245, 13.782], [10.479, 2.066, 22.547], [3.15, 0.274, 18.438], [7.15, 3.736, 16.728], [2.786, 9.071, 22.493], [2.784, 5.572, 22.494], [4.081, 0.316, 22.123], [8.044, 7.244, 14.852], [1.826, 2.114, 18.521], [3.478, 3.628, 18.451], [5.251, 0.758, 14.689], [1.447, 4.23, 15.574], [7.144, 7.303, 16.87], [9.753, 0.079, 14.478], [2.831, 7.318, 20.536], [4.493, 6.947, 16.761], [5.226, 5.565, 22.546], [4.046, 8.923, 18.679], [8.035, 5.569, 22.499], [1.877, 5.391, 18.575], [5.857, 5.413, 16.979], [0.301, 3.819, 20.734], [1.471, 9.431, 18.754], [0.302, 7.318, 20.733], [10.479, 9.068, 22.546], [9.332, 7.318, 22.126], [9.239, 9.372, 18.278], [10.018, 4.229, 17.664], [3.233, 7.014, 18.348], [0.501, 0.192, 16.077], [0.361, 8.926, 17.162], [4.08, 3.815, 22.124], [8.081, 0.318, 20.541], [6.816, 9.059, 18.913], [8.037, 2.07, 22.5], [8.082, 7.317, 20.541], [8.244, 3.599, 18.372], [4.337, 1.858, 18.59], [6.668, 2.068, 21.026], [6.778, 5.656, 15.065], [6.964, 2.106, 19.005], [3.658, 10.142, 16.458], [2.83, 0.318, 20.537], [5.553, 0.318, 20.733], [9.333, 0.316, 22.124], [0.302, 0.318, 20.729], [1.416, 5.569, 21.02], [0.57, 5.686, 16.78], [5.227, 2.067, 22.55], [6.669, 9.067, 21.023], [7.887, 0.413, 18.405], [5.555, 7.317, 20.732], [9.331, 3.817, 22.127], [8.036, 9.07, 22.498], [8.194, 7.518, 18.512], [2.828, 3.818, 20.539], [10.478, 5.568, 22.548], [7.252, 5.533, 18.753], [9.732, 2.74, 14.804], [7.894, 0.874, 14.453], [6.198, 1.837, 12.006], [9.222, 1.777, 17.855], [3.355, 3.562, 14.476], [2.758, 1.603, 15.116], [0.503, 2.351, 16.69], [7.55, 3.653, 14.529], [5.486, 8.835, 17.019]]}, "structure_after_r2SCAN": {"cell_angstrom": [10.5, 10.5, 28.0], "elements": "O O O O O O O O O Si O O Si Si O Si Si Si O O O O O O O Si O O O O O Si O O O O O O O O O O Si Si Si O Si O O O Si O O O Si Si O O Si Si Si O Si O Si Si O O Si O Si Si O Hf O O O O O O O Hf Hf O O O Hf Hf O Hf O O O Hf Hf O Hf O O O Hf O O O O O O Hf O O O O Hf O O Hf O Hf Hf O O O O Hf O Hf O O O O O Hf O Hf Hf O Hf Hf O Hf O Hf O O O O O O O Dy O Gd Dy Gd", "tags": "1001000100101011101011011101100011011110001100100000001011101111101100002221211212211121211222111111121212112122211111221221121112222212212221221111111111", "positions_angstrom": [[4.417, 3.034, 8.559], [7.977, 2.748, 7.077], [0.426, 9.484, 7.659], [2.256, 0.135, 11.594], [2.584, 2.646, 5.949], [4.185, 0.449, 6.411], [9.515, 9.741, 5.473], [1.812, 5.802, 10.215], [2.039, 4.202, 7.976], [7.746, 1.691, 8.272], [0.328, 1.375, 10.942], [6.371, 1.012, 7.816], [3.3, 1.957, 9.125], [0.568, 9.525, 6.033], [1.598, 7.154, 16.62], [5.079, 4.331, 9.333], [1.652, 6.254, 11.783], [9.56, 9.828, 8.447], [6.446, 10.211, 10.477], [1.297, 8.131, 5.536], [8.467, 6.07, 10.375], [4.236, 0.802, 9.749], [8.597, 4.931, 5.836], [10.416, 9.815, 12.649], [7.486, 2.118, 9.808], [4.995, 2.887, 12.123], [0.085, 3.268, 6.448], [8.684, 4.416, 12.601], [2.143, 5.254, 12.973], [8.351, 9.051, 7.692], [9.152, 0.88, 8.277], [5.559, 10.349, 7.069], [5.26, 3.627, 13.538], [9.258, 8.566, 15.15], [2.138, 6.81, 7.711], [2.395, 2.61, 10.265], [9.774, 9.532, 10.025], [6.491, 8.779, 14.565], [10.517, 5.985, 12.082], [9.245, 4.48, 8.419], [2.243, 1.184, 8.102], [7.773, 6.522, 7.787], [8.865, 5.908, 11.91], [2.929, 9.242, 12.032], [9.147, 3.828, 6.911], [1.614, 5.299, 5.653], [6.477, -0.124, 14.847], [8.038, 7.598, 5.45], [1.598, 0.23, 5.7], [6.657, 4.666, 9.046], [1.607, 3.85, 6.457], [4.051, 5.562, 8.969], [10.165, 6.702, 6.816], [6.602, 9.758, 5.929], [7.156, 1.062, 10.998], [1.216, 6.734, 6.376], [3.577, 2.157, 12.374], [3.249, 9.529, 13.624], [4.976, 9.879, 9.848], [2.69, 1.112, 6.532], [3.487, 0.206, 14.746], [2.098, 7.819, 11.963], [9.979, 0.073, 11.27], [4.171, 8.992, 10.958], [1.871, 1.774, 11.585], [8.066, 5.465, 8.967], [5.023, 3.946, 10.912], [8.501, 0.61, 11.738], [8.619, 6.443, 6.414], [5.19, 9.317, 8.3], [2.451, 5.576, 8.724], [8.099, 9.102, 6.08], [5.381, 3.509, 20.418], [3.912, 7.01, 21.805], [2.616, 1.763, 22.18], [4.067, 3.821, 16.34], [5.058, 8.76, 22.231], [9.7, 6.833, 17.39], [1.245, 2.768, 12.768], [7.911, 3.511, 20.228], [8.116, 7.034, 12.754], [6.498, 5.26, 20.709], [1.247, 1.763, 20.705], [4.345, 5.123, 18.518], [6.603, -0.048, 16.49], [9.659, 5.7, 14.902], [1.248, 8.762, 20.703], [0.083, 4.195, 13.57], [10.309, 1.76, 22.232], [2.961, 0.014, 18.171], [6.943, 3.434, 16.448], [2.617, 8.764, 22.178], [2.615, 5.266, 22.179], [3.911, 0.01, 21.808], [7.938, 6.978, 14.699], [1.667, 1.816, 18.269], [3.346, 3.344, 18.187], [5.074, 0.62, 14.501], [1.245, 4.079, 15.356], [6.949, 7.057, 16.593], [9.534, -0.189, 14.295], [2.661, 7.012, 20.221], [4.31, 6.63, 16.469], [5.056, 5.259, 22.231], [3.843, 8.628, 18.385], [7.866, 5.262, 22.184], [1.685, 5.138, 18.352], [5.707, 5.125, 16.672], [0.131, 3.512, 20.419], [1.285, 9.166, 18.48], [0.132, 7.012, 20.418], [10.31, 8.761, 22.231], [9.162, 7.011, 21.811], [9.065, 9.09, 18.002], [9.825, 3.965, 17.418], [3.078, 6.72, 18.065], [0.324, -0.072, 15.817], [0.192, 8.657, 16.897], [3.91, 3.509, 21.809], [7.912, 0.011, 20.226], [6.64, 8.779, 18.62], [7.868, 1.763, 22.186], [7.913, 7.01, 20.226], [8.056, 3.302, 18.054], [4.173, 1.578, 18.323], [6.499, 1.762, 20.711], [6.726, 5.381, 14.838], [6.81, 1.805, 18.708], [3.442, 9.982, 16.221], [2.661, 0.012, 20.222], [5.383, 0.012, 20.418], [9.164, 0.01, 21.809], [0.133, 0.011, 20.414], [1.246, 5.263, 20.705], [0.398, 5.437, 16.616], [5.058, 1.76, 22.235], [6.499, 8.761, 20.708], [7.744, 0.134, 18.114], [5.385, 7.01, 20.417], [9.161, 3.511, 21.812], [7.867, 8.764, 22.183], [7.995, 7.259, 18.224], [2.659, 3.512, 20.224], [10.308, 5.262, 22.233], [7.065, 5.244, 18.437], [9.61, 2.64, 14.488], [7.734, 0.725, 14.317], [6.29, 1.889, 12.078], [9.032, 1.507, 17.499], [3.151, 3.516, 14.235], [2.532, 1.491, 14.926], [0.398, 2.118, 16.37], [7.385, 3.304, 14.231], [5.265, 8.572, 16.691]]}, "notes_on_the_results": {"known_limit": "Where our DFT code holds a lanthanide's 4f shell in the core, it uses pslibrary's PAW files with an added f projector. That projector was set by agreement with VASP, so a repeat in VASP isn't wholly independent. "}, "run_times": ["melt and quench of 2 cells with the learned potential PET-MAD, 64 runs (154 atoms): 1,922 to 4,210 s each on 4 vCPUs (AMD EPYC, Intel Xeon).", "r²SCAN relaxation in VASP, 128 runs (154 atoms): 624 to 10,352 s each on 16 vCPUs (AMD EPYC, Intel Xeon).", "HSE06 single point in VASP, 4 runs (154 atoms): 999 to 1,909 s each on 16 vCPUs (AMD EPYC, Intel Xeon)."]}